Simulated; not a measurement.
{"formula": "CoZnGa", "space_group": "Pmmm", "property": "optical response and colour of a metal", "method": {"name": "r²SCAN", "program": "dft", "known_error": "In our tests on 21 metals, its reflectance near 633 nm missed the measured one by 4 percentage points in the median, but by 19 to 28 in copper, TiN and AuAl₂, and in an earlier test by 38 in VN."}, "notes": ["The spectrum is that of independent particles, without local fields or spin–orbit coupling. The free electrons' damping isn't calculated, but taken as 0.1 eV. The transitions between bands are smeared by 0.1 eV, and their lifetimes, which would smooth peaks and dips, are left out.", "A reflectance is a flat surface's at normal incidence, and the colour is that of its mirror reflection in daylight. They and ε are means over polarisations. The film is free-standing and has that mean ε, and the sunlight is AM1.5G. The sphere is far smaller than the wavelength, and a value for a range is a mean over photon energy.", "These are the figures of the magnetic order that is given, and can change much with that order. The plasma energy and colour can be far off if the moments are false.", "The lowest plasmon is taken as the first energy at which ε₁ rises through zero with an ε₂ under 2, or under 5 if that zero is sharp. The strongest peak of energy loss can lie far higher. Over 8 eV ε₁ often grazes zero, so the plasmon can be many eV wide, and another zero could have counted. Its energy hasn't been tested against measurement.", "The remaining notes are on the crystal's structure and ground state.", "r²SCAN can give a metal moments that are too large, or that the real one lacks, and can choose the wrong order."], "values": {"unscreened_plasma_energy_of_free_electrons_eV": 1.84, "least_unscreened_plasma_energy_over_polarisations_eV": 1.77, "polarisation_of_plasmon_and_onset": "none, as they are those of the mean ε", "lowest_plasmon_eV": 14.35, "interband_onset_eV": null, "reflectance_percent": {"450 nm": 40, "550 nm": 48, "633 nm": 52, "650 nm": 53}, "permittivity_at_633_nm": {"ε1": -1.8, "ε2": 13}, "interband_ε2": {"0.5 eV": 25, "0.75 eV": 52, "1 eV": 76, "1.25 eV": 49, "1.5 eV": 23, "2 eV": 13, "3 eV": 10, "5 eV": 10}, "plasmonic_quality_−ε1/ε2_at_633_nm": 0.14, "colour_CIELAB": {"L*": 75, "a*": 0, "b*": 9, "C*": 9}, "sunlight_absorbed_by_an_opaque_piece_percent": 43, "daylight_through_a_10_nm_film_percent": 35, "width_of_hyperbolic_range_eV": 0.0, "absorption_of_a_small_sphere_in_water_um2_per_um3": {"400 to 700 nm": 19, "700 to 1350 nm": 5.0}, "mean_interband_ε2_from_800_to_2500_nm": 49}, "structure": {"cell": {"a": 2.63, "b": 3.994, "c": 4.197}, "sites": [["Co", "1a", 0, 0, 0], ["Zn", "1d", 0.5, 0, 0.5], ["Ga", "1f", 0.5, 0.5, 0]], "relaxed_in": "r²SCAN", "starting_structure": "a calculated one from the Alexandria database"}, "ground_state": {"method": "r²SCAN", "program": "dft", "energy_above_hull_meV_per_atom": 0, "magnetic_order": "antiferromagnetic"}, "notes_on_the_results": {"notes": ["The free electrons' plasma energy is 1.84 eV (1.9 along a, 1.8 along b and 1.9 along c). The mean ε₁ first rises through zero at 0.21 eV, but with an ε₂ of 38 that is too damped to count as a plasmon. The lowest zero that is sharp, or has little loss, is the plasmon at 14.35 eV.", "Up to 8 eV, the mean ε₂ of the transitions between bands has local peaks of 76 at 1.0 eV and 15 at 3.9 eV. It is already over 1 at 0.3 eV, the lowest energy that is looked at, so no onset is given. A clear window, in which it stays under 1 just above the plasmon, is looked for only where the plasmon lies under 5 eV.", "At 633 nm, by axis, ε is 7.8 + 11i along a, −7.9 + 17i along b and −5.1 + 12i along c. Depending on the polarisation, it reflects 37% along a, 62% along b and 56% along c, a contrast of 25 points.", "The absorption of a small sphere of it in water has no strong, clear peak between 0.5 and 5 eV, but rises to 51 μm² per μm³ by 5 eV. The sphere's plasmon needs ε₁ near −3.5 and a small ε₂.", "From 3.82 eV to 5.11 eV, ε₁ is negative for one polarisation and positive for another, and that is the widest of several such stretches. But to count as hyperbolic it has to be larger in size than ε₂ in both, and no such range is 0.05 eV wide. Within that stretch it comes nearest at 4.00 eV, where ε is −2.5 + 17i along a, 1.1 + 15i along b and 1.9 + 12i along c."]}, "run_times": {"this_property": ["r²SCAN single point with independent-particle optics (6 atoms, 1,215 k-points, 81 bands, k·p interpolation between the k-points, spin-polarised): 67 s on 16 vCPUs (AMD EPYC)."]}}